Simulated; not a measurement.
{"formula": "SrAg4Sb2", "space_group": "R-3m", "property": "relaxed structure and formation energy", "method": {"name": "r²SCAN", "program": "dft", "known_error": "On compounds other than oxides and halides in our tests, it missed measured formation enthalpies by 0.06 eV per atom and volumes by 1.6% on average."}, "notes": ["A learned potential took the relaxation's first steps, and DFT finished it. No distortion of lower symmetry was looked for, except any that an order of spins or orbitals brings, so the crystal may be unstable against one.", "The values with spin–orbit coupling rest on a further run, with no atom moved. All the others leave it out.", "The hull is built from a list of measured and predicted phases of these elements, in the same method. Most of those were relaxed by a learned potential and then loosely by DFT, which in a few left the potential's cell as it was.", "In our tests the cohesive energies of 22 transition metals missed by 0.4 eV per atom on average, and a compound carries its elements' errors in proportion.", "The states at the Fermi level are averaged over about 0.1 eV.", "A label such as Ag1 counts that element's sites, in the structure's order.", "Our list of phases has no other structure of this formula, so none was compared."], "structure": {"cell": {"a": 4.747, "c": 25.348}, "sites": [["Sr", "3a", 0, 0, 0], ["Ag", "6c", 0, 0, 0.143], ["Ag", "6c", 0, 0, 0.436], ["Sb", "6c", 0, 0, 0.2548]], "relaxed_in": "r²SCAN", "before_relaxation": {"source": "a measured one from the Crystallography Open Database", "space_group": "R-3m", "cell": {"a": 4.74, "c": 25.029}, "sites": [["Sr", "3a", 0, 0, 0], ["Ag", "6c", 0, 0, 0.1419], ["Ag", "6c", 0, 0, 0.435], ["Sb", "6c", 0, 0, 0.2546]]}}, "values": {"formation_energy_eV_per_atom": -0.363, "energy_above_hull_meV_per_atom": 14, "cohesive_energy_eV_per_atom": 2.99, "band_gap_eV": 0.0, "states_at_fermi_level_per_eV_per_atom": 0.12, "unenhanced_sommerfeld_coefficient_mJ_per_K2_per_mol_of_atoms": 0.29, "density_g_per_cm3": 7.68, "volume_Å3_per_atom": 23.55, "magnetic_order": "none", "formation_energy_with_spin_orbit_eV_per_atom": -0.362, "band_gap_with_spin_orbit_eV": 0.0, "states_at_fermi_level_with_spin_orbit_per_eV_per_atom": 0.12, "dimensions_of_bonding": 3, "is_polar": false, "nearest_neighbours_Å": {"Ag–Sb": 2.81, "Sr–Sb": 3.39}, "neighbours": {"Sr": "6 Sb at 3.39 Å and 8 Ag (2 at 3.63 and 6 at 3.78 Å)", "Ag1": "4 Sb (1 at 2.83 and 3 at 3.19 Å), 6 Ag (3 at 2.93 and 3 at 2.99 Å) and 1 Sr at 3.63 Å [3 more Ag at 3.53 Å]", "Ag2": "3 Sb at 2.81 Å, 7 Ag (3 at 2.93, 1 at 3.24 and 3 at 3.53 Å) and 3 Sr at 3.78 Å", "Sb": "7 Ag (3 at 2.81, 1 at 2.83 and 3 at 3.19 Å) and 3 Sr at 3.39 Å"}, "lowest_mixture_of_other_formulas": [{"formula": "SrAgSb", "space_group": "P6_3/mmc", "share_of_atoms": 0.429, "formation_energy_eV_per_atom": -0.879, "structure_is_by_analogy": true}, {"formula": "Ag", "share_of_atoms": 0.429}, {"formula": "Sb", "share_of_atoms": 0.143}], "energy_above_that_mixture_meV_per_atom": 14}, "measured": ["Measured at 295 K: a = 4.740 Å and c = 25.029 Å (Stoyko et al., Journal of Solid State Chemistry, 2012; COD 1562970). The relaxed volume is 1.6% larger. In the measured cell, the relaxed fractional coordinates put every atom within 0.03 Å of its measured place.", "Measured: volume 23.19 Å³/atom (295 K, diffraction)."], "notes_on_the_results": {"notes": ["The formation energy is relative to fcc Sr (ferromagnetic in r²SCAN, unlike the real metal; the moments lower it by about 8 meV per atom), fcc Ag and rhombohedral Sb.", "The relaxed crystal is itself among the listed phases, one from the Materials Project, and the Materials Project or the COD lists a sample in its space group.", "No lower state came from starting with parallel spins.", "It has no gap, as the valence and conduction bands overlap, by at least 0.62 eV.", "With spin–orbit coupling it has no gap, as the valence and conduction bands overlap by at least 0.70 eV. Without it there is none, as they overlap by at least 0.62 eV. The two overlaps come from different k-points, so a change in them needn't all be the coupling's."]}, "run_times": {"relaxation_and_ground_state": ["r²SCAN single point, 5 runs (7 atoms): from 5 s (242 k-points, light settings) to 21 s (242 k-points, spin-polarised, light settings) on 4 vCPUs (AMD EPYC), summing to 60 s.", "r²SCAN relaxation (7 atoms, 256 k-points, 6 steps): 28 s on 4 vCPUs (AMD EPYC).", "r²SCAN single point with band energies, 2 runs (7 atoms, 338 k-points): 8 s (bands at 8 k-points) and 20 s (bands at 154 k-points) on 4 vCPUs (AMD EPYC).", "r²SCAN single point with band energies (7 atoms, 338 k-points, bands at 522 k-points): 16 s on 16 vCPUs (AMD EPYC).", "r²SCAN single point with density of states (7 atoms, 108 k-points, 864-point k-mesh for the density of states): 7 s on 4 vCPUs (AMD EPYC).", "r²SCAN+SOC single point with density of states (7 atoms, 108 k-points, 864-point k-mesh for the density of states): 29 s on 16 vCPUs (AMD EPYC).", "r²SCAN+SOC single point with band energies (7 atoms, 108 k-points, bands at 10 k-points): 31 s on 4 vCPUs (AMD EPYC).", "Together these used 22 vCPU-minutes."]}}